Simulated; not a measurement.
{"material": "amorphous B₁O₀.₆N₀.₆ on 4H-SiC", "family": "amorphous insulators on GaN and silicon carbide", "design": {"channel": "4H-SiC", "host": "B", "guest": null, "share": 0.4, "nitrogen": 0.5}, "what": "one cell of amorphous B₁O₀.₆N₀.₆", "formula": "B65N39O39", "method": "Quenched from the melt with the learned potential PET-MAD, which also gave the vibrations, and relaxed with its cell in r²SCAN (our DFT code). The gap with vibrations is from one snapshot, so its difference from the gap at rest is noisy. A gap is at Γ. It passes over one filled level for every 20 anions, and up to as many empty ones that are spread over fewer than ten atoms. The optical permittivity is from r²SCAN in VASP.", "check_against_measurements": {"summary": "Barriers for holes were compared with 18 photoemission values from three groups, mostly of simple oxides on GaN. A change of insulator within one group's values was 0.63 eV off, against 1.03 eV for predicting no change, but among the metal oxides alone it was hardly better than predicting no change. Barriers for electrons failed the same check (1.6 eV off, no better than no change), and oxynitrides, the interface's own dipole and the other properties are unchecked.", "properties": {"barrier for holes": {"bar": "missed, with an error in a change of 0.63 eV, where 0.5 was allowed and predicting no change gives 1.03", "least_change_taken_as_resolved": "0.65 eV"}}, "failed": {"barrier for electrons": "an error in a change of 1.63 eV, against a bar of 0.50 and 1.60 for predicting no change"}}, "known_limit": "Against 12 measured cases on GaN and SiC, ten of this method's conduction edges were within about 0.8 eV, as often high as low. MgO's was about 3 eV too low, and that of an oxide of Al and Ti 1.5 eV too high. So a change in the barrier for electrons between insulators was no better than predicting none.", "caveats": ["By our own rule, a cell is partly crystallised if its cations' strongest Bragg peak is over half a perfect crystal's. Glassy ones have 0.15 to 0.4 of it, and some lie between.", "The hybrid's gaps of these glasses can miss those of real films by about 2 eV either way. Silica's is 9.9 eV against a measured 8.9 (Afanas'ev and Stesmans, 2000), and MgO's barriers on GaN are 2.3 eV for holes and 0.1 for electrons, against a measured 1.2 and 2.8 (Supardan and colleagues, 2019)."], "quench_ps": 14.4, "partly_crystallised": false, "density_g_cm3": 1.732, "optical_permittivity_zz": 2.532, "gap_ev": {"r2scan": 4.735, "hse06": 5.661, "dielectric_dependent_pbe0": 7.472, "dielectric_dependent_pbe0_with_vibrations": 6.72}, "cations": {"B": {"anions_around": 2.908, "median_bond_angstrom": 1.416}}, "largest_force_left_ev_angstrom": 0.028, "structure_from_learned_potential": {"lattice_angstrom": [[12.183, 0.0, 0.0], [0.0, 12.183, 0.0], [0.0, 0.0, 12.183]], "sites_fractional": [["N", 0.933, 0.9821, 0.5324], ["N", 0.3006, 0.5122, 0.8967], ["B", 0.1603, 0.3195, 0.4823], ["B", 0.0752, 0.9142, 0.0691], ["N", 0.4673, 0.0761, 0.3683], ["O", 0.3975, 0.022, 0.0512], ["B", 0.4049, 0.5541, 0.85], ["B", 0.1079, 0.5926, 0.4043], ["O", 0.1531, 0.018, 0.7801], ["B", 0.6617, 0.0494, 0.6716], ["O", 0.8285, 0.3829, 0.9546], ["O", 0.4654, 0.1815, 0.1334], ["O", 0.3463, 0.5916, 0.4457], ["B", 0.8272, 0.2708, 0.9286], ["O", 0.913, 0.7352, 0.6562], ["B", 0.3884, 0.0088, 0.3613], ["B", 0.1787, 0.088, 0.1025], ["B", 0.4657, 0.9895, 0.9676], ["B", 0.3787, 0.1209, 0.1008], ["N", 0.1679, 0.8184, 0.3345], ["O", 0.3444, 0.7764, 0.2198], ["B", 0.0145, 0.7776, 0.9353], ["B", 0.8399, 0.9858, 0.6091], ["N", 0.3474, 0.463, 0.304], ["O", 0.7894, 0.5294, 0.1115], ["N", 0.6044, 0.3429, 0.7823], ["B", 0.7748, 0.9561, 0.8021], ["O", 0.5196, 0.5179, 0.3851], ["B", 0.5816, 0.4416, 0.1321], ["O", 0.1538, 0.8344, 0.0971], ["B", 0.9758, 0.2502, 0.4351], ["O", 0.8195, 0.9562, 0.9059], ["O", 0.9197, 0.1555, 0.4415], ["B", 0.5946, 0.5002, 0.4666], ["O", 0.548, 0.2452, 0.2967], ["B", 0.8191, 0.4704, 0.8872], ["N", 0.7433, 0.0592, 0.5893], ["B", 0.2769, 0.833, 0.2895], ["N", 0.2541, 0.3261, 0.9848], ["B", 0.4085, 0.5257, 0.3811], ["B", 0.7014, 0.5511, 0.6288], ["B", 0.8616, 0.4832, 0.6809], ["B", 0.7815, 0.4231, 0.1477], ["B", 0.2964, 0.2751, 0.8671], ["B", 0.7201, 0.3667, 0.5481], ["N", 0.6233, 0.5843, 0.5449], ["N", 0.9424, 0.8047, 0.8437], ["O", 0.5564, 0.0986, 0.6854], ["B", 0.1887, 0.9179, 0.3965], ["O", 0.9762, 0.8049, 0.3647], ["N", 0.4757, 0.054, 0.8699], ["B", 0.3279, 0.8274, 0.8108], ["B", 0.2725, 0.4321, 0.9651], ["B", 0.9063, 0.8186, 0.7321], ["B", 0.5151, 0.3056, 0.8277], ["N", 0.3021, 0.9365, 0.3519], ["N", 0.2719, 0.3538, 0.1839], ["B", 0.908, 0.8922, 0.9205], ["B", 0.612, 0.8695, 0.043], ["N", 0.8694, 0.349, 0.1686], ["N", 0.5928, 0.5443, 0.0689], ["B", 0.8783, 0.0616, 0.2312], ["O", 0.0898, 0.6605, 0.6625], ["B", 0.3606, 0.6739, 0.5182], ["O", 0.4942, 0.5915, 0.9], ["B", 0.1614, 0.7336, 0.0497], ["B", 0.9239, 0.0446, 0.4303], ["N", 0.7524, 0.564, 0.923], ["N", 0.9106, 0.9949, 0.3262], ["O", 0.1395, 0.563, 0.5023], ["O", 0.1276, 0.9715, 0.4719], ["N", 0.6679, 0.9944, 0.7773], ["B", 0.5013, 0.2662, 0.199], ["O", 0.6401, 0.3977, 0.4741], ["B", 0.1647, 0.6416, 0.584], ["N", 0.0757, 0.6347, 0.3131], ["B", 0.5073, 0.6095, 0.0157], ["B", 0.3415, 0.7108, 0.1282], ["N", 0.8417, 0.9183, 0.7083], ["N", 0.2629, 0.3477, 0.7681], ["N", 0.5977, 0.7693, 0.6471], ["B", 0.713, 0.1578, 0.5196], ["N", 0.7182, 0.6223, 0.7203], ["B", 0.9096, 0.8758, 0.3091], ["O", 0.0624, 0.2705, 0.503], ["N", 0.2655, 0.1601, 0.1104], ["N", 0.4829, 0.3817, 0.1584], ["B", 0.4368, 0.7932, 0.9846], ["N", 0.2643, 0.7043, 0.5838], ["N", 0.0971, 0.0236, 0.0974], ["N", 0.2203, 0.8325, 0.7583], ["O", 0.6749, 0.3835, 0.1579], ["O", 0.9429, 0.3263, 0.3595], ["O", 0.1874, 0.3452, 0.3756], ["N", 0.3935, 0.8085, 0.7131], ["O", 0.3457, 0.8075, 0.9185], ["O", 0.2469, 0.6676, 0.0839], ["B", 0.2844, 0.7802, 0.671], ["N", 0.4612, 0.7292, 0.5361], ["B", 0.5627, 0.0467, 0.7893], ["N", 0.5154, 0.8796, 0.9841], ["B", 0.397, 0.1454, 0.862], ["B", 0.7857, 0.9011, 0.1607], ["B", 0.378, 0.4092, 0.203], ["O", 0.6436, 0.1466, 0.4338], ["N", 0.2795, 0.1533, 0.8548], ["O", 0.0928, 0.702, 0.964], ["O", 0.8433, 0.833, 0.2306], ["B", 0.5707, 0.688, 0.5597], ["O", 0.8169, 0.0096, 0.1527], ["N", 0.8997, 0.1757, 0.2159], ["O", 0.8597, 0.2039, 0.014], ["O", 0.1834, 0.1848, 0.6839], ["N", 0.7641, 0.4509, 0.6189], ["B", 0.0705, 0.751, 0.3329], ["B", 0.6619, 0.7263, 0.7316], ["N", 0.6962, 0.8616, 0.101], ["B", 0.3048, 0.4538, 0.7839], ["O", 0.675, 0.7428, 0.8451], ["B", 0.9041, 0.2863, 0.2628], ["O", 0.8749, 0.4689, 0.7902], ["B", 0.2563, 0.386, 0.2997], ["B", 0.9783, 0.6453, 0.6518], ["B", 0.6971, 0.2839, 0.7988], ["N", 0.4247, 0.2616, 0.8729], ["N", 0.9865, 0.8712, 0.0064], ["N", 0.4423, 0.6979, 0.0603], ["B", 0.5522, 0.154, 0.3671], ["B", 0.7105, 0.5548, 0.0357], ["B", 0.7204, 0.6358, 0.8386], ["N", 0.785, 0.2313, 0.8284], ["B", 0.1482, 0.9191, 0.7279], ["B", 0.2034, 0.1165, 0.7724], ["B", 0.8722, 0.2384, 0.1181], ["O", 0.0762, 0.9004, 0.6445], ["B", 0.2571, 0.2795, 0.096], ["B", 0.0438, 0.9498, 0.55], ["O", 0.9398, 0.5436, 0.627], ["B", 0.4806, 0.7849, 0.6414], ["B", 0.2237, 0.2899, 0.6717], ["O", 0.7496, 0.2584, 0.5572], ["O", 0.3875, 0.521, 0.7407], ["O", 0.2287, 0.3382, 0.57]]}, "structure_after_r2scan": {"lattice_angstrom": [[12.312, 0.16, 0.358], [0.16, 12.14, 0.055], [0.358, 0.055, 12.026]], "sites_fractional": [["N", 0.941, 0.9923, 0.5395], ["N", 0.3148, 0.5172, 0.8804], ["B", 0.1595, 0.3448, 0.4792], ["B", 0.0701, 0.9263, 0.0674], ["N", 0.4702, 0.0732, 0.3709], ["O", 0.3896, 0.0286, 0.0606], ["B", 0.4237, 0.5516, 0.8386], ["B", 0.1091, 0.6016, 0.408], ["O", 0.1592, 0.0257, 0.7674], ["B", 0.6541, 0.0301, 0.6656], ["O", 0.8184, 0.3756, 0.9521], ["O", 0.4504, 0.1859, 0.1435], ["O", 0.3492, 0.558, 0.4703], ["B", 0.8421, 0.2635, 0.9327], ["O", 0.9118, 0.7332, 0.6649], ["B", 0.392, 0.0083, 0.3613], ["B", 0.1723, 0.1026, 0.0954], ["B", 0.4563, 0.9873, 0.9756], ["B", 0.3677, 0.1294, 0.1074], ["N", 0.1658, 0.8327, 0.3377], ["O", 0.3393, 0.7783, 0.2153], ["B", 0.0124, 0.7864, 0.9406], ["B", 0.8422, 0.9849, 0.6119], ["N", 0.3494, 0.4777, 0.2932], ["O", 0.7893, 0.5367, 0.0982], ["N", 0.6251, 0.2787, 0.7811], ["B", 0.7693, 0.9552, 0.808], ["O", 0.5199, 0.4998, 0.3795], ["B", 0.5868, 0.4454, 0.1388], ["O", 0.1455, 0.8433, 0.0984], ["B", 0.9837, 0.2688, 0.4397], ["O", 0.808, 0.9565, 0.9135], ["O", 0.9774, 0.159, 0.4371], ["B", 0.5947, 0.4855, 0.459], ["O", 0.5596, 0.2351, 0.2889], ["B", 0.8117, 0.4584, 0.8762], ["N", 0.7413, 0.0483, 0.5855], ["B", 0.275, 0.8401, 0.2885], ["N", 0.2533, 0.3364, 0.9742], ["B", 0.4102, 0.5132, 0.3829], ["B", 0.7038, 0.542, 0.6109], ["B", 0.8594, 0.4731, 0.6667], ["B", 0.7844, 0.4355, 0.15], ["B", 0.303, 0.2786, 0.8561], ["B", 0.7254, 0.3549, 0.5372], ["N", 0.6239, 0.5727, 0.5311], ["N", 0.9389, 0.8073, 0.852], ["O", 0.5426, 0.0633, 0.6736], ["B", 0.192, 0.9279, 0.401], ["O", 0.971, 0.8155, 0.3612], ["N", 0.464, 0.0412, 0.8695], ["B", 0.3246, 0.8265, 0.8169], ["B", 0.2755, 0.4418, 0.9522], ["B", 0.9064, 0.8188, 0.7397], ["B", 0.5284, 0.2725, 0.828], ["N", 0.3048, 0.9405, 0.3502], ["N", 0.278, 0.3713, 0.172], ["B", 0.9017, 0.8985, 0.9265], ["B", 0.5963, 0.8769, 0.0683], ["N", 0.8738, 0.3634, 0.1747], ["N", 0.5932, 0.5437, 0.0663], ["B", 0.8632, 0.0754, 0.2472], ["O", 0.0824, 0.6466, 0.6784], ["B", 0.358, 0.6495, 0.5312], ["O", 0.5064, 0.5876, 0.8927], ["B", 0.1551, 0.741, 0.0535], ["B", 0.9411, 0.0549, 0.4341], ["N", 0.747, 0.557, 0.9078], ["N", 0.9033, 0.0068, 0.3366], ["O", 0.1349, 0.5661, 0.5059], ["O", 0.1361, 0.9818, 0.484], ["N", 0.6629, 0.9891, 0.7793], ["B", 0.5037, 0.2635, 0.1992], ["O", 0.642, 0.3831, 0.4693], ["B", 0.1592, 0.6326, 0.5957], ["N", 0.0818, 0.6495, 0.3183], ["B", 0.508, 0.6051, 0.0103], ["B", 0.3332, 0.7086, 0.1271], ["N", 0.842, 0.9184, 0.7136], ["N", 0.2828, 0.3516, 0.7535], ["N", 0.5914, 0.759, 0.6339], ["B", 0.713, 0.1469, 0.5152], ["N", 0.717, 0.6138, 0.7023], ["B", 0.8989, 0.8884, 0.318], ["O", 0.0567, 0.3142, 0.5073], ["N", 0.2562, 0.1746, 0.1092], ["N", 0.4914, 0.3796, 0.1583], ["B", 0.434, 0.7934, 0.987], ["N", 0.2612, 0.6859, 0.5996], ["N", 0.0961, 0.035, 0.0914], ["N", 0.2192, 0.8336, 0.7656], ["O", 0.6807, 0.3967, 0.1733], ["O", 0.9227, 0.3366, 0.3745], ["O", 0.1855, 0.3661, 0.3675], ["N", 0.3892, 0.7846, 0.7211], ["O", 0.3451, 0.8218, 0.9255], ["O", 0.2384, 0.672, 0.087], ["B", 0.2801, 0.764, 0.684], ["N", 0.4543, 0.7103, 0.5362], ["B", 0.5516, 0.028, 0.7853], ["N", 0.5091, 0.8789, 0.9992], ["B", 0.3911, 0.1383, 0.8605], ["B", 0.7639, 0.9199, 0.1854], ["B", 0.3838, 0.416, 0.1939], ["O", 0.642, 0.1386, 0.4345], ["N", 0.2783, 0.1586, 0.8462], ["O", 0.0898, 0.7097, 0.9696], ["O", 0.824, 0.8493, 0.25], ["B", 0.566, 0.6746, 0.5507], ["O", 0.7938, 0.0286, 0.1766], ["N", 0.8878, 0.1884, 0.23], ["O", 0.8775, 0.2085, 0.0247], ["O", 0.191, 0.1963, 0.6754], ["N", 0.769, 0.4416, 0.6005], ["B", 0.0703, 0.7657, 0.3347], ["B", 0.6593, 0.7185, 0.7155], ["N", 0.6746, 0.8831, 0.13], ["B", 0.3307, 0.4538, 0.7684], ["O", 0.6744, 0.738, 0.8285], ["B", 0.8929, 0.299, 0.2745], ["O", 0.8664, 0.447, 0.7757], ["B", 0.2567, 0.406, 0.2891], ["B", 0.9733, 0.6394, 0.6576], ["B", 0.7265, 0.2433, 0.8003], ["N", 0.428, 0.2518, 0.8719], ["N", 0.9834, 0.8855, 0.0076], ["N", 0.4344, 0.6903, 0.0537], ["B", 0.5567, 0.1472, 0.365], ["B", 0.7085, 0.5541, 0.0257], ["B", 0.7187, 0.6289, 0.8217], ["N", 0.8211, 0.2117, 0.8325], ["B", 0.1497, 0.9213, 0.7301], ["B", 0.2076, 0.1243, 0.763], ["B", 0.8756, 0.2501, 0.1282], ["O", 0.0756, 0.8989, 0.6532], ["B", 0.256, 0.2939, 0.0878], ["B", 0.0487, 0.9574, 0.5606], ["O", 0.9348, 0.5434, 0.6205], ["B", 0.4741, 0.7674, 0.6399], ["B", 0.2351, 0.2989, 0.6611], ["O", 0.7575, 0.2453, 0.5452], ["O", 0.4219, 0.5114, 0.7287], ["O", 0.2341, 0.3506, 0.5589]]}, "run_times": ["r²SCAN and HSE06 on the channel's crystal in our DFT code (8 atoms): 8 s on 16 vCPUs (Intel Xeon).", "melt, quench and vibrations of the glass with PET-MAD, 6 runs (143 atoms): 3,389 to 4,560 s each on 4 vCPUs (AMD EPYC).", "r²SCAN relaxation of the glass in our DFT code, 6 runs (143 atoms): 222 to 706 s each on 16 vCPUs (AMD EPYC).", "levels of the glass in our DFT code, once with HSE06 and twice with dielectric-dependent PBE0, 6 runs (143 atoms): 237 to 457 s each on 16 vCPUs (AMD EPYC, Intel Xeon).", "melt and quench of the insulator on the channel with PET-MAD, 10 runs (314 atoms): 1,373 to 3,285 s each on 16 vCPUs (AMD EPYC).", "r²SCAN relaxation of the stack in our DFT code, 10 runs (410 atoms): 186 to 609 s each on 16 vCPUs (Intel Xeon)."]}